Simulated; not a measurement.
{"formula": "Pd2Si", "space_group": "P-62m", "property": "sound speeds, the Debye temperature, and rough estimates of the thermal conductivity", "method": {"name": "Christoffel's equation for sound, starting from the crystal as relaxed in vdW-DF3-opt2", "program": "VASP 6.6.1", "run_in": "vdW-DF3-opt2", "by_quantity": ["Debye temperature, longitudinal speed of sound, transverse speed of sound: vdW-DF3-opt2, from the elastic constants"], "in_general": "The elastic constants, from strained cells in the ground state's own method, give the speeds and the Debye temperature. Cahill's model gives the conductivity of a glass, and Slack's formula a rough one for the crystal, with no scattering calculated and the anharmonicity guessed from Poisson's ratio. In our test on 51 measured crystals, with r²SCAN's elastic constants, Slack's was typically off by a factor of 2.6, either way. The ground state's own program gives the stresses. Our own scripts fit the elastic constants to them, and apply the published formulas."}, "structure": {"cell": {"a": 6.483, "c": 3.509}, "sites": [["Pd", "3f", 0.394, 0, 0], ["Pd", "3g", 0.7352, 0, 0.5], ["Si", "1a", 0, 0, 0], ["Si", "2d", "1/3", "2/3", 0.5]], "relaxed_in": "vdW-DF3-opt2", "starting_structure": "a measured one from the Crystallography Open Database"}, "values": {"longitudinal_sound_speed_of_a_polycrystal_in_km/s": 5.24, "shear_sound_speed_of_a_polycrystal_in_km/s": 2.36, "Debye_mean_of_the_sound_speeds_in_km/s": 2.59, "highest_sound_speed_in_any_direction_in_km/s": 5.62, "lowest_sound_speed_in_any_direction_in_km/s": 1.75, "acoustic_impedance_of_a_polycrystal_in_MRayl": 49.2, "Debye_temperature_from_the_elastic_constants_in_K": 319, "least_lattice_thermal_conductivity_at_300_K_by_Cahill's_model_in_W/(m_K)": 0.85, "lattice_thermal_conductivity_at_300_K_by_Slack's_formula_in_W/(m_K)": null}, "notes_on_the_results": {"notes": ["Sound, from the elastic constants by VASP's vdW-DF3-opt2: in a polycrystal 5.24 km/s lengthwise and 2.36 in shear, from a bulk modulus of 188 GPa, a shear modulus of 52.4 GPa and a density of 9.40 g/cm³. Its acoustic impedance is 49.2 MRayl.", "The three waves' speeds in km/s are 5.13, 3.25 and 1.99 along a; 4.64, 3.25 and 3.25 along c. Over all directions they range from 1.75 to 5.62.", "Debye temperature: 319 K, from a mean speed of 2.59 km/s, which is over the single crystal's directions and weights the slowest waves most.", "Cahill's model gives 0.85 W/(m K) at 300 K for the conductivity that its lattice would have as a glass, which is roughly the least that it could have.", "In vdW-DF3-opt2 it is a metal, whose electrons carry and scatter heat, so Slack's estimate is left out."]}, "run_times": {"this_calculation": ["The learned potential PET-OMat, finite-difference Hessian to precondition DFT's relaxation, 4 runs (9 atoms): 18 to 19 s each on 4 vCPUs (AMD EPYC), summing to 74 s.", "VASP, vdW-DF3-opt2 relaxation in a fixed cell for the elastic constants, 4 runs (9 atoms, 1,296 k-points): from 4.3 min (2 steps) to 24 min (4 steps) on 16 vCPUs, summing to 56 min.", "Together these used 15 vCPU-hours."]}}